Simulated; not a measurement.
{"formula": "C18H14Cl2N2Pt", "space_group": "C2/c", "property": "orbital make-up of the electronic states", "method": {"name": "r²SCAN+rVV10, with Löwdin's projections of the states", "program": "our DFT code", "known_error": "In our tests on 61 crystals, our DFT code and VASP agreed within 0.05 eV on a centre and 1 point on a share nine times in ten, but another choice of orbitals often changes a share by 10 to 60% of itself, and typically moves a centre by 0.1 eV, or by 0.3 for an early metal's d and 0.7 for a metal's p."}, "notes": ["Our DFT code projects the states on free atoms' orbitals, made orthogonal by Löwdin's method, and our own script averages over energy, so counts and shares are approximate.", "A shell's centre is the mean energy of the middle 80% of its filled states, over all its element's atoms, and its marks are the means around their 10% and 90% points. Its count includes its share of the bonds, so a formally empty shell has one too.", "Energies are from the valence-band top, and states are counted down to −12 eV. A shell may have gaps between its marks, so its centre is a mean and needn't be a level. Weight in a distant band can pull a mark far out, and the centre too.", "The shares of the highest filled and the lowest empty state are means over any states that are degenerate with them. Those within 0.3 eV can differ, since a flatter band nearby can outweigh that state.", "The rest of the states lies in shells that aren't named, such as most elements' outer s, or in no orbital, as between the atoms. Most metals' empty p shells aren't projected on, so their neighbours' counts and shares take in part of that weight.", "These states are calculated without spin–orbit coupling, which would split Pt 5d.", "The remaining notes are on the crystal's structure and ground state.", "In a crystal of molecules, the gap in r²SCAN+rVV10 was typically 35 to 45% narrower than by G₀W₀ in our tests.", "With spin–orbit coupling a gap in r²SCAN+rVV10 is usually too narrow, so it needn't be nearer the real one than the gap without."], "caution": "Some of these results are doubtful; see the notes after them.", "structure": {"cell": {"a": 16.148, "b": 6.792, "c": 15.78, "beta": 117.25}, "sites": [["N", "8f", 0.109, 0.1837, 0.034], ["H", "8f", 0.0213, 0.389, 0.9414], ["H", "8f", 0.0512, 0.5056, 0.713], ["H", "8f", 0.0828, 0.1698, 0.7862], ["H", "8f", 0.1423, 0.3571, 0.4782], ["H", "8f", 0.16, 0.1552, 0.6244], ["H", "8f", 0.1786, 0.2565, 0.2578], ["H", "8f", 0.1923, 0.0649, 0.4003], ["Pt", "4a", 0, 0, 0], ["C", "8f", 0.0927, 0.3603, 0.9935], ["C", "8f", 0.1208, 0.462, 0.7647], ["C", "8f", 0.1377, 0.2783, 0.8053], ["C", "8f", 0.1618, 0.503, 0.0152], ["C", "8f", 0.1939, 0.401, 0.2906], ["C", "8f", 0.1978, 0.1351, 0.1003], ["C", "8f", 0.2169, 0.0517, 0.6437], ["C", "8f", 0.2285, 0.2257, 0.8742], ["C", "8f", 0.2486, 0.0399, 0.9187], ["Cl", "8f", 0.0099, 0.1081, 0.3663]], "relaxed_in": "r²SCAN+rVV10", "starting_structure": "a measured one from the Crystallography Open Database"}, "values": {"filled_shells": {"N 2p": {"electrons_per_atom": 3.5, "centre_eV": -6.01, "lower_mark_eV": -10.6, "upper_mark_eV": -2.2}, "H 1s": {"electrons_per_atom": 0.7, "centre_eV": -6.3, "lower_mark_eV": -10.4, "upper_mark_eV": -3.6}, "Pt 5d": {"electrons_per_atom": 8.5, "centre_eV": -1.71, "lower_mark_eV": -5.4, "upper_mark_eV": -0.1}, "C 2p": {"electrons_per_atom": 2.8, "centre_eV": -5.33, "lower_mark_eV": -10.1, "upper_mark_eV": -1.6}, "Cl 3p": {"electrons_per_atom": 5.5, "centre_eV": -2.23, "lower_mark_eV": -4.5, "upper_mark_eV": -0.4}}, "shares_within_0.3_eV_of_the_valence_band_top_percent": {"Pt 5d": 52, "Cl 3p": 42, "C 2p": 5, "the rest": 1}, "shares_within_0.3_eV_of_the_conduction_band_bottom_percent": {"C 2p": 79, "N 2p": 16, "Pt 5d": 1, "the rest": 3}, "shares_of_the_highest_filled_state_percent": {"Pt 5d": 53, "Cl 3p": 43, "C 2p": 2, "the rest": 1}, "shares_of_the_lowest_empty_state_percent": {"C 2p": 80, "N 2p": 16, "the rest": 3}}, "ground_state": {"method": "r²SCAN+rVV10", "program": "our DFT code", "energy_above_hull_meV_per_atom": 206, "magnetic_order": "none"}, "notes_on_the_results": {"notes": ["What a shell has below the lowest energy that is counted, as in the 2s bands of N, O and F, is left out, so its count can be short. That limit may run through a band here, so the marks and centres of N 2p, H 1s and C 2p may depend on it."]}, "run_times": {"this_property": ["Our DFT code, r²SCAN+rVV10 single point with density of states (74 atoms, 4×4×4 k-mesh, 9×9×9 k-mesh for the density of states): 14 min on 16 vCPUs (Intel Xeon)."]}}